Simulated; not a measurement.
{"formula": "GaAlSb2", "space_group": "R3m", "property": "point defect", "of": {"defect": "V on Ga's site"}, "method": {"name": "r²SCAN+rVV10 supercell at one k-point, searched from several starting structures in PBEsol, corrected for its size, and set against HSE06's band edges", "program": "VASP 6.6.1, with our DFT code for the band edges and the permittivity, and pydefect 0.10.1 for the correction", "known_error": "Twenty-nine levels of Ti to Cu, nearly all in tetrahedral semiconductors, were 0.2 eV from measured ones on average, but both in gaps of over 3.5 eV were 0.8 too high; formation energies were 0.5 eV off for Schottky and Frenkel pairs, nearly all in halides, and a like calculation of neutral oxygen vacancies was 0.8 eV off."}, "notes": ["Charges from +2 to −4 were calculated, in a supercell of 48 atoms whose images lie 11.5 Å apart. There, at one mean-value k-point, away from Γ, VASP relaxed 37 defect structures with PBEsol, and then, with r²SCAN+rVV10, the best at each charge that the defect held. A relaxation stops, often at its first step in the second functional, once it is predicted to gain under 4 meV more in the first or 8 meV in the second, and that gain is counted. One that runs out of steps may have up to 50 meV left. The size correction (after Kumagai and Oba) uses a static permittivity of 13.6 to 13.8 by axis.", "Where V has a partly filled d or f shell, its levels are less sure, since r²SCAN misplaces such a shell.", "Only the nearest neighbours are listed, so longer bonds may be left out.", "The remaining notes are on the crystal's structure and ground state.", "Without spin–orbit coupling, a narrow gap in r²SCAN+rVV10 of a compound of Sb, Te, Hg or Tl can be too wide as well as too narrow.", "With spin–orbit coupling a gap in r²SCAN+rVV10 is usually too narrow, so it needn't be nearer the real one than the gap without."], "caution": "Some of these results are doubtful; see the notes after them.", "values": {"host_band_gap_eV": 1.05, "stable_charges": [0, -1], "transition_levels": [{"charges": "0/-1", "above_valence_band_eV": 0.83, "below_conduction_band_eV": 0.22}], "formation_energy_with_fermi_level_at_valence_band_top_eV": {"0": 1.47, "-1": 2.29, "-2": 3.93}, "formation_energy_with_fermi_level_in_mid_gap_eV": 1.47, "growth_for_these_energies": {"favours_the_defect": "most", "chemical_potentials_from_elements_at_0_K_eV": {"V": -0.42, "Ga": -0.28}, "in_equilibrium_with": ["solid AlSb from the Materials Project", "solid V₂Ga₅ from the Materials Project", "solid V₃Sb₄ from Alexandria"]}, "unpaired_electrons": {"0": 2, "-1": 3}, "capture_of_a_carrier": {"charge_before": -1, "captures": "hole", "zero_phonon_line_eV": 0.83, "relaxation_energy_eV": 0.11, "mean_phonon_energy_meV": 19, "huang_rhys_factor": 6.0, "classical_barrier_to_nonradiative_capture_eV": 1.15, "emission_peak_if_radiative_eV": 0.72, "emission_width_at_300_K_eV": 0.18}}, "structure": {"cell": {"a": 4.338, "c": 21.234}, "sites": [["Ga", "3a", 0, 0, 0], ["Al", "3a", 0, 0, 0.4997], ["Sb", "3a", 0, 0, 0.1246], ["Sb", "3a", 0, 0, 0.6253]], "relaxed_in": "r²SCAN+rVV10", "starting_structure": "a calculated one from the Materials Project"}, "ground_state": {"method": "r²SCAN+rVV10", "program": "our DFT code", "energy_above_hull_meV_per_atom": 3, "magnetic_order": "none"}, "notes_on_the_results": {"notes": ["Aligned by the mean electrostatic potential, HSE06's valence-band top lies 0.17 eV below r²SCAN+rVV10's, and its conduction-band bottom 0.19 eV above r²SCAN+rVV10's, whose gap is 0.68 eV with the supercell's settings. These values leave out spin–orbit coupling, which narrows the ground state's gap by 0.21 eV. Unless it is said below, a deep level stays put while those edges move, so its depth changes by that edge's shift.", "At a charge of 0, with two unpaired electrons and 86% of the atoms' spin on one V, it has 4 Sb at 2.66 to 2.68 Å, where Ga had 4 Sb at 2.65 Å. At a charge of −1, with three unpaired electrons and 88% of the atoms' spin on one V, it has 4 Sb at 2.67 Å, where Ga had 4 Sb at 2.65 Å.", "These energies put the crystal 3 meV per atom above its competing phases of other formulas, which is within the functional's error, so it is taken as level with them, which narrows the chemical potentials' range or fixes them.", "At a charge of −1 the defect can capture a hole from the valence-band top, which frees 0.83 eV. The atoms then move, by 3.2 amu^½ Å in mass-weighted distance, and give 0.11 eV to phonons, so the emission peaks at 0.72 eV. By the forces that set off that motion, the phonons' mean energy is 19 meV, and so the Huang–Rhys factor is 6.0. That makes the band 0.11 eV wide at half its height in the cold, and 0.18 eV at 300 K. The two states' parabolas cross 1.2 eV up, which is the classical barrier to capture without light. Any error in HSE06's gap passes into these energies. Stiff modes rule the phonons' mean energy, so the Huang–Rhys factor is a lower bound. This isn't the light of a transition within V's own d or f shells, which wasn't calculated. In our tests in GaN, this method's emission peaks were 0.15 to 0.9 eV too low.", "These numbers aren't settled, and are only for information. With the Fermi level at the valence-band top, the formation energy came out at 9.06 eV at a charge of −4.", "With the Fermi level at the valence-band top, the formation energy is 2.49 eV at a charge of +2 and 5.95 eV at −3. By these runs those charges are never stable, and in a larger cell the defect may not keep them."]}, "run_times": {"this_property": ["Our DFT code, r²SCAN single point, 2 runs (4 atoms): 5 s (108 k-points) and 8 s (392 k-points) on 4 vCPUs (AMD EPYC).", "Our DFT code, r²SCAN single point with band energies, 4 runs (4 atoms, 196 k-points): from 6 s (bands at 4 k-points) to 12 s (bands at 98 k-points) on 4 vCPUs, summing to 32 s.", "Our DFT code, HSE06 single point with band energies (4 atoms, 108 k-points, bands at 1 k-point): 20 s on 16 vCPUs (AMD EPYC).", "Our DFT code, r²SCAN DFPT Γ-point phonons, permittivity and Born charges with their ground state (4 atoms, 392 k-points, further k-points of its own for the field's response): 2.6 min on 4 vCPUs (Intel Xeon 6975P-C).", "pydefect, finite-size charge corrections, 37 runs: 2 to 3 s each on 4 vCPUs, summing to 80 s.", "Its runs, timed or not, include those on the perfect crystal, and any on an element, but not those behind its hull of competing phases."]}}